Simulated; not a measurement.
{"film": "amorphous Sn–Zn oxide (Sn:Zn = 1:2)", "defect": "one added H", "series": "Added H atoms in amorphous Sn–Zn oxide (Sn:Zn = 1:2), from site to site", "method": "Plane-wave PAW DFT in our DFT code, at the one k-point (¼, ¼, ¼) and at the film's own fixed lattice. r²SCAN found the structures, with the middle of a smooth cutoff at 330 eV in the searches and then at 540 eV. HSE06, DD-PBE0 and HISS are single points at those structures, at 510 eV. DD-PBE0 has 1/ε∞ = 0.269 of exact exchange, by the film's calculated ε∞, and HISS is a double range-separated hybrid. An even number of electrons was relaxed without spin, and then tested for a lower magnetic state in r²SCAN, but in the hybrids only at saddles with a narrow gap. \"HSE06, relaxed\" is no single point, but has each structure converged again in HSE06. At each charge DFT relaxed starting structures about the site, and for a full shell that stayed there a learned potential proposed more. The lowest form at the site was taken, which needn't be the lowest in the cell. Where hops were searched, it then settled, step by step, into any lower minimum that it reaches with its electrons kept, either over less than 0.2 eV or, if that minimum is no hop away, by a way no higher than its lowest hop. Values are for the settled form unless they say otherwise. H was searched throughout one sphere, of radius 3.5 Å about an O, so its forms lie at different places. At +1 it's a hydroxyl. At −1 it was searched as H⁻ on metal, and separately as a hydroxyl beside two electrons that metals trap within 4.2 Å of the H, and a level takes the lower of those in each method unless it says otherwise. That second search mostly began by drawing two metals together as the O between them made way, or by making room for a lone pair on any Sn, Sb or Ge. It had no learned potential, hops or settling, so how fast its form arises is unknown, and charge 0 wasn't started from it. A formation energy has the Fermi level at the conduction edge, counts O from ½O₂ and H from ½H₂ at rest, and has Kumagai and Oba's correction for a charge's images. A level (q/q′) is the Fermi level at which those charges tie. Levels are counted from the same method's conduction edge in the perfect cell, with its atoms at rest, so a negative one is in the gap and a positive one in the band. That edge is at Γ, from a 2×2×2 mesh. Electrons that spread over more than a quarter of the atoms are the band's, and give no value. Atoms' shares and charges, lengths and harmonic wavenumbers are r²SCAN's. A free energy adds the ideal gas and three modes for each atom that comes or goes, and no other change in the film's vibrations or edges. To see whether the glass itself had relaxed, each full shell's form was undone, with any missing O put back in the best of up to 25 holes. A form one hop away wasn't, and may include such a gain. It's the end of one of the lowest few hops, and others may end lower. A metal counts as bonded to O and to H within 2.6 and 2.35 Å for Sn and 2.5 and 2.25 Å for Zn. A bond to O is broken or made if it passes that by 0.15 Å on both sides. Coordinates are in Å from the O, the vacant site, the H or the middle of two H.", "film's_making": "The film is modelled by 6 cubic and periodic cells of 154 atoms, with no surface and no hydrogen of their own. They're fully oxidised (Sn at +4, Zn at +2), so no cation dopes them, and they have no carriers. A learned potential cooled each from a melt, at 30 K/ps from 1,900 to 700 K, at no pressure. Its cations began mixed at random, and cells so small can't show whether they would separate. 1 more of this film's cells was dropped for beginning to crystallise. r²SCAN relaxed the cells to zero pressure, though a cube keeps a shear stress, mostly of 1 to 2 GPa, and aged them: it put a vacancy (neutral, and +2) or a proton at each O, or a hydride beside each metal atom, relaxed, undid that and relaxed again, and kept forms that were over 0.04 eV lower with no O–O or metal–metal bond. A wider search can still find lower ones. A sputtered or ALD film isn't made so, and its structure may differ.", "known_errors": "A random sample of defects was repeated, across some tens of amorphous oxides of In or Sn with various other cations. At the same structures, 34 r²SCAN levels differed in VASP by 0.03 eV, and 70 formation energies by 0.05 (root mean squares; 2 and 4% of the gap). From each method's conduction edge, 136 levels lay on average 0.53 eV higher in r²SCAN than in the RPA with G₀W₀'s edge, and 0.38 higher in HSE06 (20 and 14% of G₀W₀'s gap). DD-PBE0's and HISS's differed from the RPA's by 2 and 4% of it (root mean squares), though their gaps are 19 and 23% wider. None of those was a one-electron level, or that of a hydroxyl's own search. At 16 sites in ten oxides with other cations than In, Ga and Zn, about 50% more starts were added to r²SCAN's search for a hydroxyl at −1. Fourteen kept their energy within 0.05 eV. One came out 0.09 eV higher, and one 0.74 lower, which lowers its level by about a third of r²SCAN's gap. The following tests are of the same methods in amorphous In–Ga–Zn oxides. At 34 sites r²SCAN's search was repeated with twice the effort and another seed. Of their 60 forms, 49 kept their energy within 0.05 eV. Seven came out lower, by up to 0.4 eV (about 30% of r²SCAN's gap), and four higher, by up to 0.75. Forms in five compositions were relaxed again in cells eight times as large, in r²SCAN at the lower cutoff and with no new search. Some bare vacancies then gave their electrons to the band, and fell by 0.4 to 1.5 eV (30% of r²SCAN's gap or more), so the small cell can hold forms that a film wouldn't. They were all three neutral ones whose filled level lay within 0.3 eV of the conduction edge, three of 13 from there to 0.7, and seven of nine at +1 within 0.6, but none of 13 deeper forms. With electrons kept at the defect, 39 levels moved by 0.05 eV (root mean square; 4% of that gap), and 81 formation energies by 0.06, but 20 others, in which more than five atoms move over 0.5 Å, by 0.18 (15%). Those tests were made before the hydroxyl was searched at −1. With about twice the starts its energy stayed within 0.05 eV at 17 of 24 sites, fell at six, by up to 0.3 eV (about 25% of r²SCAN's gap), and rose at one, by 0.4. A site then also starts from the whole cell's other minima, which lowered about one in eight, by a median of 0.3 eV and up to 1.2. Others may be missed by as much. In cells eight times as large, 20 forms with two electrons trapped beside one H were relaxed again too. Five of the nine whose filled level lay over r²SCAN's conduction edge or within 0.3 eV of it gave them to the band, but none of 11 deeper ones. With their electrons kept, their levels moved by 0.05 eV (root mean square; 3% of r²SCAN's gap). With the hydroxyl, 13 r²SCAN levels differed in VASP by 0.02 eV (2% of the gap), and 11 lay on average 0.57 eV over the RPA's, HSE06's 0.36 over, DD-PBE0's 0.04 under and HISS's 0.06 over (19, 12, 1 and 2% of G₀W₀'s gap). The correction for images puts its whole charge at the H, which by a model of two point charges lowers its level by about 0.02 eV.", "lab_check": "Nothing that this method gives for defects in this film has been checked against measurements. Against six measured amorphous oxides with Sn or Mg, HSE06's gaps were on average 31% too narrow, and HISS's and DD-PBE0's 12 and 15% off (root mean squares). What follows is of the same method in oxides of In, Ga and Zn alone. We found no measured thermodynamic level or formation energy of this defect in an amorphous film, so those and their trends with composition are unchecked. r²SCAN and HSE06 make H a shallow donor in crystalline ZnO, In₂O₃ and β-Ga₂O₃, as H or muonium is observed to be, while DD-PBE0 and HISS put its (+1/−1) level 0.3 eV under β-Ga₂O₃'s conduction edge. In dense amorphous InGaZnO₄ each method makes the lowest H⁺ stabler than the lowest H⁻ up to the conduction edge, in all eight cells, and in HSE06 no neutral atom was stable at any of 58 sites, as measured carriers and muons imply. A hydroxyl beside two trapped electrons, which was searched after that check, is stabler than the cell's lowest H⁺ at the edge in one of them in DD-PBE0 and HISS, and in none in r²SCAN or HSE06. With no bar set, H⁻'s filled level there (at the 50 or so sites where it stood out from the valence band) was on average 27% shallower in HSE06 than a measured state that grows with H but may be OH's, and 3 to 6% deeper in HISS and DD-PBE0. Five of hydrogen's harmonic wavenumbers in crystalline ZnO and In₂O₃ were 5.3% from measured ones in r²SCAN (root mean square, with the stretches' anharmonicity taken out), which just misses our bar of 5%. HSE06's gap of amorphous InGaZnO₄ is 21% under measured ones, and DD-PBE0's and HISS's are 8 to 9% over.", "cell": {"atoms": "Sn22 Zn44 O88", "side_Å": 12.32, "film's_density_g/cm³": 5.98}, "site": "cell 4, site 112, an O that was chosen at random, apart from its cell's others", "cell's_gap_eV": {"r²SCAN": 1.11, "HSE06": 2.22, "DD-PBE0": 3.1, "HISS": 3.15, "HSE06, relaxed": 2.28}, "calculated_static_permittivity_in_the_correction": 14.5, "charges": [{"charge": "+1", "starting_structures": "61, of which 19 went to another place or bonding", "hydrogen_is": "a hydroxyl", "hydrogen": [{"nearest_O_Å": 1.028, "next_O_Å": 1.46, "between_those_O_Å": 2.45, "nearest_O's_metals": "Zn at 2.03 Å (5 O), Zn at 2.05 Å (4 O), Sn at 2.25 Å (6 O)", "Bader_charge_e": 0.63}], "from_the_chosen_site_Å": 3.14, "film's_change": {"furthest_move": "Zn by 1.69 Å", "move_over_0.5_Å": "3 Zn and 3 O", "bonds_broken": "2 Sn–O and 4 Zn–O", "bonds_made": "1 Sn–O and 5 Zn–O"}, "atoms_within_3.5_Å_xyz": "H 0.00 0.00 0.00; O 0.49 0.17 -0.89; O -0.74 -0.69 1.05; Zn 2.40 0.39 -0.17; Zn -0.51 1.77 -1.65; Sn -0.55 -1.49 -1.98; Sn 0.61 -2.25 1.41; O 2.34 -1.44 0.44; Zn -0.87 0.31 2.73; Zn -2.58 -1.08 0.68; O 0.16 -2.98 -0.53; O 0.47 2.99 0.10; O -1.13 0.23 -2.92; O -2.44 -1.66 -1.29; O 2.62 1.14 1.62; O -2.23 2.27 -0.90; O 0.79 -1.05 3.06", "H's_wavenumbers_cm⁻¹": [2517, 1236, 1173], "formation_energy_eV": {"r²SCAN": -1.05, "HSE06": -0.93, "DD-PBE0": -0.57, "HISS": -0.55, "HSE06, relaxed": -0.91}, "of_which_the_images'_correction_in_r²SCAN_eV": 0.09}, {"charge": "0", "searched_without": "any start from the hydroxyl beside trapped electrons, which with one electron may be a form too, and the lowest", "starting_structures": "3, of which 1 trapped their charge elsewhere in the film and 1 gave electrons to the conduction band", "hydrogen_is": "H on metal", "hydrogen": [{"nearest_O_Å": 2.271, "its_metals": "Zn at 1.74 Å (4 O), Zn at 1.81 Å (3 O)", "Bader_charge_e": -0.16}], "from_the_chosen_site_Å": 2.22, "film's_change": {"furthest_move": "Zn by 0.84 Å", "move_over_0.5_Å": "2 Zn", "bonds_broken": "2 Zn–O", "bonds_made": "1 Zn–O"}, "formation_energy_eV": {"r²SCAN": 2.1, "HSE06": 2.47, "DD-PBE0": 2.49, "HISS": 2.59}}, {"charge": "−1", "searched_as": "H⁻ on metal", "starting_structures": "45, of which 8 went to another place or bonding and 9 gave electrons to the conduction band", "hydrogen_is": "H on metal", "hydrogen": [{"nearest_O_Å": 2.567, "its_metals": "Zn at 1.76 Å (3 O), Zn at 1.77 Å (4 O), Zn at 2.05 Å (4 O)", "Bader_charge_e": -0.47}], "from_the_chosen_site_Å": 3.5, "film's_change": {"furthest_move": "Zn by 1.47 Å", "move_over_0.5_Å": "1 Zn", "bonds_broken": "3 Zn–O", "bonds_made": "1 Zn–O"}, "atoms_within_3.5_Å_xyz": "H 0.00 0.00 0.00; Zn -0.63 0.46 -1.58; Zn -1.09 0.02 1.40; Zn 1.54 -0.82 1.07; O -0.67 2.04 1.40; O 1.16 0.38 -2.29; Zn -0.56 -2.38 -0.95; O -1.61 -1.99 0.58; O 2.57 0.92 0.36; O 0.17 -1.08 2.57; Zn 1.35 2.39 0.70; O 1.54 -2.42 -0.07; O -2.20 -0.75 -1.96; O -1.84 1.99 -1.65", "H's_wavenumbers_cm⁻¹": [1318, 897, 736], "highest_filled_Kohn–Sham_level_with_over_8%_on_H,_where_near_or_over_the_valence_edge_eV": {"HSE06": -2.0, "DD-PBE0": -2.87, "HISS": -2.84, "HSE06, relaxed": -2.07}, "formation_energy_eV": {"r²SCAN": 0.98, "HSE06": 0.82, "DD-PBE0": 0.43, "HISS": 0.38, "HSE06, relaxed": 0.76}, "of_which_the_images'_correction_in_r²SCAN_eV": 0.1, "to_add_for_a_free_energy_eV": {"for its H, against 0.05 bar of H₂": {"100 °C": 0.3}}}, {"charge": "−1", "searched_as": "a hydroxyl beside two trapped electrons", "starting_structures": "111, of which 15 went to another place or bonding, 40 gave electrons to the conduction band and 6 trapped their charge elsewhere in the film", "hydrogen_is": "a hydroxyl", "hydrogen": [{"nearest_O_Å": 0.983, "next_O_Å": 1.75, "between_those_O_Å": 2.7, "nearest_O's_metals": "Zn at 2.03 Å (4 O), Zn at 2.03 Å (5 O), Zn at 2.06 Å (4 O)", "Bader_charge_e": 0.61}], "trapped_electrons": {"of_the_highest_filled_level": "Zn with 2 O has 22% (and gains 0.72 e), Zn with 3 O has 13% (and gains 0.30 e), Zn with 4 O has 9% (and gains 0.15 e)", "closest_of_those_metals": "Zn–Zn at 2.43 Å, against 3.39 in the perfect film"}, "from_the_chosen_site_Å": 3.4, "film's_change": {"furthest_move": "O by 1.96 Å", "move_over_0.5_Å": "1 O and 2 Zn", "bonds_broken": "5 Zn–O", "bonds_made": "1 Zn–O"}, "atoms_within_3.5_Å_xyz": "H 0.00 0.00 0.00; O -0.32 -0.51 0.77; O 0.87 0.44 -1.46; Zn -1.25 -2.14 -0.08; Zn 1.33 -1.00 1.85; Zn -0.73 1.35 -2.11; O 2.36 0.88 1.13; Zn -1.24 0.12 2.47; O -2.10 1.90 -0.86; Zn 1.14 2.34 1.51; O -2.67 -1.06 -1.08; Sn 2.74 0.99 -0.98; Zn 0.76 -1.01 -2.80; O 1.55 -2.58 0.74; O -0.87 2.03 2.21; O -0.54 -2.26 -2.11; O 0.21 3.36 0.17", "H's_wavenumbers_cm⁻¹": [3349, 1018, 826], "trapped_electrons'_Kohn–Sham_level_eV": {"r²SCAN": -0.16, "HSE06": -0.69, "DD-PBE0": -1.47, "HISS": -1.13, "HSE06, relaxed": -0.78}, "formation_energy_eV": {"r²SCAN": 0.91, "HSE06": 0.69, "DD-PBE0": 0.31, "HISS": 0.31, "HSE06, relaxed": 0.63}, "of_which_the_images'_correction_in_r²SCAN_eV": 0.09, "to_add_for_a_free_energy_eV": {"for its H, against 0.05 bar of H₂": {"100 °C": 0.44}}, "relaxed_at_+1,_in_r²SCAN_at_the_lower_cutoff": {"over_the_form_given_at_+1_eV": 0.73, "film's_furthest_atom_from_its_first_place_Å": 1.89}}], "level_(+1/−1)_from_the_conduction_edge_eV": {"r²SCAN": 0.98, "HSE06": 0.81, "DD-PBE0": 0.44, "HISS": 0.43, "HSE06, relaxed": 0.77}, "that_level_with_each_form_at_−1_eV": {"searched as H⁻ on metal": {"r²SCAN": 1.02, "HSE06": 0.87, "DD-PBE0": 0.5, "HISS": 0.47, "HSE06, relaxed": 0.83}, "searched as a hydroxyl beside two trapped electrons": {"r²SCAN": 0.98, "HSE06": 0.81, "DD-PBE0": 0.44, "HISS": 0.43, "HSE06, relaxed": 0.77}}, "stable_charge_at_the_conduction_edge,_before_any_hop": {"r²SCAN": "+1", "HSE06": "+1", "DD-PBE0": "+1", "HISS": "+1", "HSE06, relaxed": "+1"}, "those_methods_agree_on_it": true, "notes": ["At charge +1, it settled further once its search was pooled with another in this cell.", "At charge +1, the film doesn't go back once the defect is undone, but in r²SCAN stays 0.50 eV over where it began.", "At charge 0, relaxing in HSE06 led to another structure, with a move of 0.6 Å, so that has no value.", "In the first form at −1, the film doesn't go back once the defect is undone, but in r²SCAN stays 0.09 eV over where it began.", "In the second form at −1, in r²SCAN, the highest filled level lies over the conduction edge or within 0.3 eV of it, so in a larger cell the band may take its electrons.", "In the second form at −1, the film doesn't go back once the defect is undone, but in r²SCAN stays 0.75 eV over where it began.", "The second search at −1 passed over 1 of its lowest minima, as undoing such a one left the glass itself lower."], "note_on_the_runs": "A run of rough relaxations has up to four, with the time of all and the steps of the longest.", "run_times": ["rough r²SCAN relaxations of a search, in our DFT code, 68 runs (154 to 155 atoms): 92 to 1,811 s each on 4 vCPUs (AMD EPYC, AMD EPYC 9755, Intel Xeon).", "relaxations with a learned potential, and not DFT, 2 runs (155 atoms): 6 to 7 s each on one shared H100.", "r²SCAN relaxation and single point, in our DFT code, 8 runs (154 to 155 atoms): 128 to 717 s each on 8 vCPUs (AMD EPYC, AMD EPYC 9755, Intel Xeon).", "single points in HSE06, DD-PBE0, HISS, with the search for lower states, in our DFT code, 5 runs (154 to 155 atoms): 36 to 77 s each on one H100.", "HSE06 relaxation and single point, in our DFT code, 5 runs (154 to 155 atoms): 20 to 40 s each on one H100.", "r²SCAN force constants by finite differences, in our DFT code, 3 runs (155 atoms): 288 to 758 s each on 8 vCPUs (AMD EPYC 9755, Intel Xeon).", "the molecule H₂ in each method, in our DFT code (2 atoms): 237 s on 8 vCPUs (Intel Xeon).", "single points in r²SCAN, HSE06, DD-PBE0, HISS, with the search for lower states, in our DFT code (154 atoms): 104 s on one H100.", "single points in HSE06, with the search for lower states, in our DFT code (154 atoms): 38 s on one H100."]}